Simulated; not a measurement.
{"formula": "SrCu2GeSe4", "space_group": "Ama2", "property": "point defect", "of": {"defect": "interstitial H"}, "method": {"name": "HSE06 supercell at one k-point, with the atoms held where r²SCAN left them after a search in PBEsol, and corrected for its size", "program": "VASP 6.6.1, with our DFT code for the band gap and the permittivities, and pydefect 0.10.1 for the correction", "known_error": "Hydrogen's levels were 0.09 eV from measured ones on average in eight semiconductors."}, "notes": ["Charges from +1 to −1 were calculated, in a supercell of 48 atoms whose images lie 10.8 Å apart. There, at one mean-value k-point, away from Γ, VASP relaxed twelve defect structures with PBEsol, and then, with r²SCAN, the best at each charge that the defect held. A relaxation stops, often at its first step in the second functional, once it is predicted to gain under 4 meV more in the first or 8 meV in the second, and that gain is counted. One that runs out of steps may have up to 50 meV left. The size correction (after Kumagai and Oba) uses a static permittivity of 11.5 to 12.7 by axis.", "Only its likeliest places were calculated, so a lower one may have been missed. Only the nearest neighbours are listed, so longer bonds may be left out.", "The remaining notes are on the crystal's structure and ground state.", "r²SCAN puts Cu's and Ag's filled d levels too high, so such a compound's gap is typically 0.6 to 1.1 eV too narrow, and can close."], "values": {"host_band_gap_eV": 1.7, "stable_charges": [1, -1], "transition_levels": [{"charges": "+1/-1", "above_valence_band_eV": 0.95, "below_conduction_band_eV": 0.74}]}, "structure": {"cell": {"a": 10.763, "b": 10.816, "c": 6.57}, "sites": [["Sr", "4a", 0, 0, 0], ["Cu", "8c", 0.1301, 0.2189, 0.4054], ["Ge", "4b", 0.25, 0.3536, 0.903], ["Se", "4b", 0.25, 0.0522, 0.2451], ["Se", "4b", 0.25, 0.3934, 0.2587], ["Se", "8c", 0.0765, 0.2471, 0.7589]], "relaxed_in": "r²SCAN", "starting_structure": "a calculated one from the Materials Project"}, "ground_state": {"method": "r²SCAN", "program": "our DFT code", "energy_above_hull_meV_per_atom": 12, "magnetic_order": "none"}, "notes_on_the_results": {"notes": ["VASP then ran HSE06 on four of the defect's structures and on the perfect cell, with the atoms held. Those are the states that were stable in r²SCAN or might become so, and the hybrid hasn't tested any other charge. The valence-band top is the perfect cell's highest level, moved by r²SCAN's step from its k-point to the true top, and the gap of 1.7 eV is HSE06's by our DFT code.", "As the Fermi level rises through the gap, the defect's charge goes from +1 to −1. (+1/−1) lies 0.95 eV above the valence-band top and 0.74 eV below the conduction-band bottom. It takes more than one electron at once (negative U), and there the charge 0 lies 0.49 eV higher.", "Counting from the valence-band top, the study from r²SCAN's energies, in the same gap, has (+1/−1) at 0.86 eV.", "At a charge of +1, it has 1 Se at 1.52 Å. At a charge of −1, it has 1 Ge at 1.61 Å, and one Ge atom has moved 0.9 Å towards it."]}, "run_times": {"this_property": ["Our DFT code, r²SCAN single point (16 atoms, 32 k-points): 11 s on 4 vCPUs (Intel Xeon 6975P-C).", "Our DFT code, HSE06 single point with band energies (16 atoms, 63 k-points, bands at 3 k-points): 6.8 min on 16 vCPUs (Intel Xeon).", "Our DFT code, r²SCAN single point with band energies (16 atoms, 63 k-points, bands at 4 k-points): 29 s on 4 vCPUs (Intel Xeon).", "Our DFT code, r²SCAN DFPT Γ-point phonons, permittivity and Born charges with their ground state (16 atoms, 75 k-points, 320-point k-mesh for the density and further k-points of its own for the field's response): 8.2 min on 16 vCPUs (AMD EPYC).", "pydefect, finite-size charge corrections, 21 runs: 2 to 4 s each on 4 vCPUs, summing to 55 s.", "Its runs, timed or not, include those on the perfect crystal, and the semilocal search for the defect's structures."]}}